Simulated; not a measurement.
{"formula": "RuIn3", "space_group": "P4_2/mnm", "property": "effective masses", "method": {"name": "r²SCAN without spin–orbit coupling or phonons, as the bare bands' conductivity masses, averaged over each edge's carriers at 300 K", "program": "The DFT code and BoltzTraP2 26.3.1", "known_error": "We have no test on the edges of a gap that may lie between d levels, whose masses depend strongly on the functional."}, "notes": ["A carrier's mass is the harmonic mean over directions.", "The distance to the next band is the least at one k-point, among the states within 0.1 eV of the edge.", "Coordinates of k are in the reciprocal axes of the conventional cell.", "The remaining notes are on the crystal's structure and ground state.", "In an intermetallic compound, boride, carbide or silicide of a transition metal, the gap in r²SCAN can be too wide as well as too narrow."], "structure": {"cell": {"a": 7.022, "c": 7.297}, "sites": [["Ru", "4f", 0.156, 0.156, 0], ["In", "4c", 0, 0.5, 0], ["In", "8j", 0.3448, 0.3448, 0.2636]], "relaxed_in": "r²SCAN", "starting_structure": "a calculated one from the Materials Project"}, "values": {"electron_mass_mₑ": 1.2, "electron_masses_by_direction_mₑ": {"in the ab plane": 1.7, "along c": 0.79}, "electron_density_of_states_mass_mₑ": 1.8, "effective_density_of_conduction_states_at_300_K_per_cm3": 6.3e+19, "conduction_bottom_at": "near k = (0, 0, 0.4)", "distance_to_the_next_conduction_band_eV": 0.0, "hole_mass_mₑ": 0.43, "hole_masses_by_direction_mₑ": {"in the ab plane": 0.55, "along c": 0.29}, "hole_density_of_states_mass_mₑ": 1.1, "effective_density_of_valence_states_at_300_K_per_cm3": 3e+19, "valence_top_at": "near k = (0.46, 0.42, 0.5)", "distance_to_the_next_valence_band_eV": 0.0}, "ground_state": {"method": "r²SCAN", "program": "dft", "energy_above_hull_meV_per_atom": 0, "magnetic_order": "none"}, "run_times": {"this_property": ["r²SCAN single point with band energies, 2 runs (16 atoms, 108 k-points): 35 s (bands at 2 k-points) and 38 s (bands at 24 k-points) on 4 vCPUs (Intel Xeon).", "r²SCAN single point with band energies, 5 runs (16 atoms, 108 k-points): from 38 s (bands at 145 k-points) to 65 s (bands at 320 k-points) on 16 vCPUs, summing to 4.3 min.", "BoltzTraP2, band interpolation and Boltzmann transport (16 atoms, 10 bands, 611 irreducible k-points): 12 s on 4 vCPUs (AMD EPYC).", "Together these used 74 vCPU-minutes."]}}